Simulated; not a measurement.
{"material": "amorphous Ti₇₉Ba₂₁ oxide", "family": "optical oxide films and glasses", "design": {"base": "Ti", "second": "Ba", "second_percent": 21, "third": null, "third_percent": 0, "fourth": null, "fourth_percent": 0}, "nominal_atomic_percent": {"Ba": 7.53, "O": 64.16, "Ti": 28.32}, "method": "One cell of this glass, which learned potentials quenched from the melt and DFT then relaxed. One cell's values scatter about the glass's. Springs kept the hot anions from pairing. So fast a quench leaves more disorder than a real glass has, and the composition may really crystallise or unmix. VASP then calculated the cells in r²SCAN+rVV10 at one k-point, without spin. A cell counts as relaxed if no force is over 0.15 eV/Å. A learned potential proposes how the ions follow a strain or a field, and directions in which it slides are pinned. That can leave one cell's modulus a fifth too high. The moduli are Voigt's averages, an upper bound. Neighbours are counted within 1.32 times the cation's usual distance to its three nearest anions, and their means are over the cations. The mean bond length averages each kind of bond's median. The formation energy is from the elements' crystals and molecules, whose runs had their own cutoff and k-meshes, with no correction. The electrons' responses are plain r²SCAN's. The spectrum is of independent electrons on a finer mesh, with the empty bands raised by HSE06's shift. Tauc's line is fitted where α is 30,000 to 200,000 per cm, and no gap is given where it ends well below the cells' lowest transitions. The index is at 633 nm, from ε∞ in a finite field, with that spectrum's dispersion.", "check_against_measurements": {"summary": "Against measurements on dense films and bulk glasses of oxides and oxynitrides, this method's mean error, and its root-mean-square error in a change, were: density 1% low and 5% (45 cases); Young's modulus 18% low and 21% (29 cases); index 1% high and 3% (34 cases); dielectric constant κ 3% low and 37% (76 cases); Tauc gap 13% low and 23% (31 cases, and 1 with no value). Over amorphous materials of all sorts, they were 1% high and 2% for 50 bond lengths, and 1% high and 13% for 53 coordination numbers. No formation energy or thermal conductivity was compared.", "properties": {"density": {"bar": "met", "least_change_taken_as_resolved": "12%"}, "Young's modulus": {"bar": "missed, with an error in a change of 21% (23% among films), against a bar of 11% and 64% for predicting no change", "least_change_taken_as_resolved": "26%"}, "refractive index": {"bar": "missed, with an error in a change of 4.1% among films, against a bar of 3.5% and 19% for predicting no change", "least_change_taken_as_resolved": "7%"}, "dielectric constant κ": {"bar": "missed, with an error in a change of 37% (45% among films), against a bar of 15% and 90% for predicting no change", "least_change_taken_as_resolved": "57%"}, "Tauc gap": {"bar": "missed, with an error in a change of 23%, against a bar of 9% and 39% for predicting no change", "least_change_taken_as_resolved": "26%"}, "mean bond length": {"bar": "missed, with an error in a change of 2.7% among films, against a bar of 2% and 22% for predicting no change", "least_change_taken_as_resolved": "4%"}, "mean coordination number": {"bar": "missed, with an error in a change of 13% (15% among films), against a bar of 10% and 69% for predicting no change", "least_change_taken_as_resolved": "17%"}}}, "atoms_in_the_cell": {"Ba": 7, "O": 63, "Ti": 28}, "density_g_per_cm3": 4.17, "youngs_modulus_gpa": 90.282, "mean_coordination": 6.0, "mean_bond_length_angstrom": 2.193, "formation_energy_ev_per_atom": -3.371, "static_dielectric_constant": 22.606, "refractive_index": 2.176, "tauc_gap_ev": 4.376, "bulk_modulus_gpa": 77.14, "shear_modulus_gpa": 34.592, "electronic_dielectric_constant": 4.501, "hse06_gap_between_levels_at_gamma_ev": 4.403, "failures": [], "structure_from_the_learned_potential": {"cubic_cell_side_angstrom": 10.956, "positions_angstrom": {"Ba": [[10.531, 0.126, 9.63], [0.07, 2.277, 5.969], [4.625, 2.322, 4.935], [5.19, 6.627, 3.281], [1.304, 8.808, 5.523], [1.593, 7.621, 1.761], [5.885, 5.659, 10.368]], "O": [[0.1, 5.697, 9.657], [6.125, 4.46, 4.398], [7.94, 9.51, 3.05], [6.253, 9.498, 10.302], [7.935, 2.501, 0.72], [5.403, 7.439, 8.472], [5.396, 10.949, 4.006], [3.717, 8.348, 6.605], [5.212, 6.07, 6.077], [8.61, 7.181, 9.328], [2.531, 10.203, 2.555], [4.109, 8.822, 4.072], [6.703, 2.211, 3.067], [1.45, 4.735, 0.932], [8.76, 5.259, 0.106], [6.167, 9.626, 6.541], [10.705, 7.536, 7.554], [10.41, 7.011, 4.609], [9.973, 7.072, 1.356], [3.36, 4.222, 3.449], [3.42, 0.035, 6.147], [10.54, 5.026, 6.53], [2.364, 6.951, 8.671], [9.267, 4.676, 2.899], [1.197, 1.229, 3.976], [5.591, 1.784, 10.234], [4.116, 4.906, 8.248], [1.358, 4.196, 8.322], [0.315, 8.366, 10.269], [4.539, 10.142, 8.714], [10.537, 2.934, 10.243], [8.876, 9.76, 0.55], [2.413, 2.196, 1.454], [9.097, 0.899, 3.046], [7.673, 0.682, 5.296], [2.989, 0.468, 10.042], [2.834, 3.346, 10.105], [4.423, 0.449, 1.132], [2.384, 6.64, 3.912], [4.773, 3.131, 1.193], [6.824, 0.177, 1.576], [4.343, 1.991, 7.929], [3.103, 8.794, 10.7], [8.017, 6.875, 3.642], [7.995, 9.263, 8.19], [1.705, 9.893, 8.153], [5.113, 8.98, 1.516], [1.779, 1.663, 7.904], [7.157, 0.845, 8.018], [2.16, 6.106, 6.411], [7.244, 7.431, 1.104], [8.846, 8.928, 5.843], [6.93, 4.921, 2.008], [7.52, 3.482, 9.225], [6.303, 3.482, 6.955], [3.915, 5.774, 1.17], [0.575, 4.413, 4.251], [9.775, 0.296, 7.148], [8.422, 4.171, 5.152], [10.511, 9.251, 3.324], [7.911, 6.331, 6.783], [0.172, 0.208, 1.288], [2.756, 3.615, 6.084]], "Ti": [[4.39, 10.072, 10.66], [9.965, 6.946, 10.447], [8.446, 6.119, 1.914], [6.266, 1.834, 1.093], [8.861, 7.663, 7.517], [4.013, 6.601, 7.31], [3.199, 4.242, 1.629], [4.571, 9.645, 5.659], [8.18, 10.67, 6.796], [3.629, 1.931, 0.011], [7.535, 3.868, 3.373], [1.883, 8.499, 9.324], [3.054, 3.462, 7.864], [8.779, 3.553, 10.501], [9.971, 5.261, 4.687], [9.062, 8.295, 4.161], [2.213, 5.083, 4.701], [4.369, 10.1, 2.709], [7.372, 0.422, 3.552], [9.686, 10.411, 2.145], [0.736, 5.867, 7.63], [1.02, 4.109, 10.244], [1.563, 0.812, 2.365], [6.815, 4.94, 6.082], [7.159, 9.233, 0.976], [2.997, 0.406, 7.975], [6.058, 9.106, 8.383], [6.241, 2.253, 8.448]]}}, "structure_relaxed_by_dft": {"cubic_cell_side_angstrom": 10.964, "positions_angstrom": {"Ba": [[10.525, 0.099, 9.626], [0.067, 2.32, 6.007], [4.64, 2.326, 4.965], [5.207, 6.635, 3.296], [1.319, 8.792, 5.514], [1.603, 7.602, 1.753], [5.886, 5.647, 10.397]], "O": [[0.096, 5.7, 9.654], [6.149, 4.465, 4.4], [7.914, 9.516, 3.049], [6.262, 9.501, 10.317], [7.931, 2.522, 0.709], [5.406, 7.434, 8.493], [5.397, 10.959, 4.0], [3.725, 8.34, 6.609], [5.21, 6.045, 6.094], [8.607, 7.186, 9.32], [2.527, 10.229, 2.545], [4.098, 8.832, 4.073], [6.701, 2.216, 3.058], [1.45, 4.73, 0.922], [8.761, 5.261, 0.1], [6.175, 9.605, 6.545], [10.707, 7.562, 7.554], [10.416, 7.031, 4.621], [9.99, 7.064, 1.339], [3.36, 4.214, 3.477], [3.432, 0.028, 6.157], [10.541, 5.053, 6.547], [2.355, 6.95, 8.678], [9.284, 4.69, 2.9], [1.175, 1.229, 3.993], [5.586, 1.839, 10.24], [4.118, 4.905, 8.276], [1.353, 4.21, 8.321], [0.322, 8.362, 10.267], [4.562, 10.147, 8.721], [10.535, 2.918, 10.231], [8.889, 9.753, 0.558], [2.404, 2.201, 1.459], [9.097, 0.897, 3.023], [7.668, 0.682, 5.287], [3.026, 0.47, 10.045], [2.796, 3.313, 10.088], [4.438, 0.463, 1.123], [2.387, 6.648, 3.922], [4.748, 3.145, 1.205], [6.842, 0.191, 1.554], [4.348, 1.991, 7.926], [3.113, 8.797, 10.712], [8.027, 6.875, 3.644], [8.015, 9.284, 8.2], [1.721, 9.904, 8.171], [5.13, 9.002, 1.523], [1.792, 1.664, 7.907], [7.135, 0.836, 8.016], [2.157, 6.121, 6.419], [7.26, 7.426, 1.105], [8.844, 8.943, 5.848], [6.944, 4.918, 2.005], [7.532, 3.49, 9.215], [6.309, 3.475, 6.946], [3.904, 5.781, 1.208], [0.579, 4.434, 4.248], [9.768, 0.32, 7.15], [8.441, 4.166, 5.151], [10.506, 9.242, 3.311], [7.916, 6.347, 6.76], [0.174, 0.209, 1.28], [2.755, 3.628, 6.102]], "Ti": [[4.408, 10.075, 10.673], [9.966, 6.946, 10.439], [8.476, 6.105, 1.91], [6.264, 1.842, 1.096], [8.868, 7.681, 7.516], [4.028, 6.603, 7.329], [3.189, 4.238, 1.658], [4.578, 9.647, 5.667], [8.176, 10.681, 6.789], [3.633, 1.941, 0.014], [7.55, 3.869, 3.372], [1.896, 8.507, 9.34], [3.056, 3.465, 7.887], [8.786, 3.554, 10.491], [9.985, 5.276, 4.707], [9.058, 8.3, 4.163], [2.22, 5.091, 4.722], [4.364, 10.107, 2.723], [7.381, 0.419, 3.54], [9.706, 10.412, 2.134], [0.745, 5.889, 7.649], [1.008, 4.1, 10.244], [1.551, 0.826, 2.375], [6.833, 4.94, 6.084], [7.167, 9.222, 0.999], [3.009, 0.402, 7.988], [6.075, 9.105, 8.401], [6.238, 2.263, 8.449]]}}, "run_times": ["melt and quench on the learned potential PET-MAD-S 1.6 (with VASP's single points, to correct its pressure), 6 runs (98 to 100 atoms): 4,464 to 10,446 s each on 4 vCPUs (AMD EPYC, Intel Xeon).", "r²SCAN+rVV10 relaxation in VASP, 6 runs (98 to 100 atoms): 518 to 1,530 s each on 16 vCPUs (AMD EPYC, Intel Xeon).", "r²SCAN response to a field in VASP, 4 runs (98 to 100 atoms): 1,367 to 1,887 s each on 16 vCPUs (AMD EPYC, Intel Xeon).", "r²SCAN+rVV10 force constants in VASP, 4 runs (98 to 100 atoms): 703 to 1,899 s each on 16 vCPUs (AMD EPYC, Intel Xeon).", "r²SCAN+rVV10 elastic constants in VASP, with no result: 1,756 s on 16 vCPUs (Intel Xeon).", "HSE06 levels in VASP, 4 runs (98 to 100 atoms): 202 to 591 s each on 16 vCPUs (AMD EPYC, Intel Xeon).", "r²SCAN optical spectrum in VASP, 4 runs (98 to 100 atoms): 821 to 1,195 s each on 16 vCPUs (AMD EPYC, Intel Xeon).", "r²SCAN+rVV10 elastic constants in VASP, 5 runs (98 to 100 atoms): 1,487 to 3,909 s each on 16 vCPUs (AMD EPYC, Intel Xeon)."]}